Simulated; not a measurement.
{"material": "amorphous SiO₂/largely crystalline HfO₂ with an oxide layer of 50% Ag and 50% Lu, at 10.9×10¹⁴ cations/cm²", "family": "thinner and thicker dipole layers between amorphous silica and largely crystalline hafnia", "design": {"dopant": "Lu", "codopant": "Ag", "share": 50, "cations": 12}, "added_cations_1e14_per_cm2": {"Ag": 5.44, "Lu": 5.44}, "method": "Learned potentials made this structure. NEP89 quenched the two films, and PET-MAD relaxed them, and then, with every mass set to 25 u, melted the middle of the stack at 5000 K, held it at 3200 K for 4.5 ps, cooled it to 1400 K in 9 ps and then to 100 K, and relaxed it. r²SCAN at 500 eV (PAW, Γ point, dipole correction) then relaxed it for up to 12 steps, towards 0.12 eV/Å. Atoms tagged 0 stayed where the potentials put them, and those tagged 2 moved as one body. The undoped stacks' and crystalline oxides' values were calculated beforehand in the DFT code, with the same PAW files. A threshold shift is the vacuum step of a blank, which is the same stack with a layer of HfO₂, less this stack's. The blank's layer has as many cations as this one. What HSE06 adds to the blank is taken from a blank with eight. No cell was tested for whether bonds still join the silica to the hafnia.", "check_against_measurements": "At this dose the method failed its check. With La, Al and Y, mean shifts from the blank were 0.37 V off, where predicting no shift gives 0.29, though the three came out in the measured order. From the stack with no layer, which wasn't the check's zero, they were 0.20 V off. The measured values were interpolated or scaled from other doses, and the other elements and quantities are unchecked at this one. No measured shift was compared for Ag. No measured shift was compared for Lu.", "limits": "There is no silicon channel, gate metal or fixed charge, and the layer was put at the interface by hand. The potentials have no explicit long-range electrostatics. PET-MAD's energies favour large dipoles more than r²SCAN's do, so it probably exaggerates differences between layers. The slab's free faces can set its gap. The melt's height is fixed by an assumed volume for each oxide, which the added thickness mostly repeats.", "note": "This is one small glass. Its step scatters from glass to glass by 0.6 to 1.2 V, depending on the layer, so only the mean of many is a prediction. A state's shares are as the DFT code divides it among the atoms, and another division would give other shares.", "zero_of_the_shifts": "The blank only adds HfO₂ to HfO₂, which should shift nothing, yet its vacuum step lies 0.41 ± 0.05 V from that of the stack with no layer, for an unknown cause. So the zero of these shifts is unsure by about that much, and those from the blank were mostly more negative than the measured ones.", "threshold_shift_of_all_cells_V": {"mean": -1.001, "standard_error": 0.092, "cells": 122, "mean_from_the_stack_with_no_layer": -0.573}, "r2SCAN": {"vacuum_step_hafnia_less_silica_eV": -0.649, "slab_gap_eV": 2.254, "highest_filled_state_shares": {"Si": 0.02, "O": 0.41, "Hf": 0.0, "Lu": 0.01, "Ag": 0.56}, "lowest_empty_state_shares": {"Si": 0.04, "O": 0.39, "Hf": 0.0, "Lu": 0.03, "Ag": 0.54}, "threshold_shift_V": -0.965, "largest_force_left_eV_per_angstrom": 0.105, "dopants": {"Ag": {"effective_coordination_number": 2.36, "oxygen_bond_angstrom": 2.25, "share_of_its_oxygens_on_Si": 0.85, "share_of_its_oxygens_on_Hf": 0.08}, "Lu": {"effective_coordination_number": 4.82, "oxygen_bond_angstrom": 2.176, "share_of_its_oxygens_on_Si": 0.48, "share_of_its_oxygens_on_Hf": 0.63}}, "Si_O_Si_bridges": 39, "oxygens_on_one_Si": 19, "O_O_bonds": 0}, "structure_from_the_learned_potentials": {"cell_angstrom": [10.5, 10.5, 30.0], "elements": "Si O Si O O Si Si O Si O O O O Si O Si O O O O Si O Si O O Si Si Si O O O O Si O O Si O O O Si O O O Si O Si O O O O O O O Si Si O O O O O O O Si Si Si O Si O O Si O O Hf Hf Hf Hf Hf O O O Hf Hf O Hf Hf O O O O O O Hf O O O O O O Hf Hf O Hf O O O O O O Hf O O O Hf O Hf O Hf Hf O O O O O Hf O Hf O O O O O Hf Hf O Hf Hf O O O O O O O O Lu Ag Lu Ag O O O O O O O Lu Lu O Ag Lu Ag Lu O Ag Ag O O O", "tags": "111100101001000000000101111000010101001010100010101100110001111111110011222122222111221121121212111112121112121222121121221212121221122121112122111111111111111111111111", "positions_angstrom": [[7.956, 5.205, 8.706], [5.147, 0.218, 13.426], [7.631, 8.127, 15.68], [10.223, 8.089, 13.2], [0.617, 8.298, 5.74], [5.634, 7.336, 8.421], [3.857, 2.846, 11.107], [6.863, 6.361, 8.87], [5.324, 2.122, 17.48], [8.092, 10.269, 7.816], [0.619, 5.64, 5.876], [4.826, 7.934, 9.686], [3.835, 1.949, 5.25], [0.667, 4.243, 6.706], [4.625, 6.351, 7.595], [8.202, 0.136, 6.222], [4.425, 3.103, 7.491], [7.179, 9.641, 5.41], [0.771, 4.534, 8.304], [8.822, 2.155, 8.451], [4.677, 1.736, 8.33], [8.332, 4.508, 10.097], [8.435, 2.931, 7.084], [0.605, 5.642, 10.47], [2.688, 4.054, 11.105], [1.974, 5.516, 11.424], [3.723, 0.134, 12.675], [1.352, 7.004, 6.336], [7.817, 1.752, 6.099], [5.42, 7.312, 5.248], [9.778, 3.491, 6.384], [10.335, 7.758, 9.688], [3.579, 0.453, 5.893], [1.415, 6.188, 18.939], [2.006, 3.444, 6.273], [3.472, 8.24, 10.546], [9.753, 10.49, 5.742], [1.272, 7.04, 7.969], [2.954, 6.79, 11.125], [5.799, 8.831, 5.815], [3.923, 9.372, 11.608], [2.869, 7.014, 5.787], [3.375, 1.638, 12.072], [7.788, 0.97, 8.865], [6.238, 1.427, 8.654], [0.658, 9.84, 6.238], [9.286, 5.989, 8.213], [2.009, 0.063, 5.683], [7.654, 3.576, 13.9], [0.725, 9.852, 7.847], [8.072, 0.729, 10.444], [8.315, 8.738, 11.23], [3.978, 0.544, 7.471], [3.627, 3.347, 6.096], [9.72, 9.466, 13.877], [10.471, 10.234, 10.274], [5.976, 8.555, 7.408], [4.214, 4.76, 5.497], [7.401, 4.099, 7.607], [9.354, 4.489, 20.454], [9.567, 6.631, 18.616], [3.817, 2.046, 9.666], [0.308, 6.268, 17.595], [0.256, 6.165, 8.918], [9.098, 10.15, 11.174], [1.228, 5.634, 12.843], [0.707, 9.105, 9.315], [8.256, 9.184, 14.571], [4.566, 9.791, 5.332], [4.319, 6.324, 5.992], [2.264, 8.925, 9.714], [2.438, 10.279, 13.56], [6.813, 4.433, 23.22], [9.4, 2.68, 24.318], [4.15, 9.682, 24.311], [5.607, 6.12, 20.549], [9.402, 9.68, 24.316], [8.253, 0.934, 24.744], [5.404, 6.181, 22.735], [2.682, 6.182, 22.931], [1.566, 4.433, 23.222], [2.618, 8.023, 19.306], [3.437, 2.239, 20.169], [4.981, 9.294, 17.15], [9.399, 6.179, 24.318], [5.444, 4.436, 24.695], [6.643, 7.977, 21.105], [6.66, 6.45, 18.947], [0.194, 7.935, 24.684], [1.332, 7.92, 21.08], [0.78, 7.607, 16.801], [1.566, 7.933, 23.215], [0.156, 10.07, 15.066], [8.252, 4.433, 24.746], [8.326, 8.496, 17.091], [0.193, 4.428, 24.692], [9.275, 7.893, 20.773], [9.067, 9.795, 19.001], [10.35, 9.734, 20.639], [10.374, 2.835, 20.667], [6.195, 0.872, 20.947], [6.815, 7.928, 23.216], [0.132, 4.967, 16.72], [2.679, 2.685, 22.934], [1.266, 0.801, 20.979], [6.044, 0.687, 17.256], [1.217, 0.66, 17.215], [0.155, 2.675, 22.736], [5.208, 2.913, 20.639], [7.934, 6.179, 22.924], [4.286, 4.71, 20.067], [5.4, 2.691, 22.735], [6.816, 0.933, 23.216], [2.679, 9.684, 22.923], [5.215, 9.445, 20.662], [5.442, 0.934, 24.683], [3.761, 3.871, 15.742], [2.236, 0.988, 19.031], [8.253, 7.926, 24.744], [6.557, 4.418, 21.168], [7.929, 2.685, 22.93], [3.003, 7.937, 24.741], [4.116, 7.674, 20.604], [4.15, 2.684, 24.321], [3.695, 9.983, 19.391], [1.564, 0.933, 23.217], [9.154, 1.216, 20.553], [3.003, 0.931, 24.742], [1.351, 4.487, 21.086], [0.152, 9.684, 22.731], [5.444, 7.933, 24.687], [2.07, 0.567, 15.371], [7.973, 7.888, 19.145], [3.002, 4.436, 24.752], [4.151, 6.183, 24.32], [10.467, 6.141, 20.608], [5.402, 9.679, 22.728], [6.04, 8.397, 15.766], [3.817, 7.829, 17.789], [6.143, 2.596, 18.849], [0.159, 6.178, 22.738], [0.976, 2.642, 19.024], [0.193, 0.928, 24.69], [7.926, 9.68, 22.934], [2.53, 4.165, 19.049], [1.246, 3.93, 14.087], [7.286, 3.866, 11.766], [0.772, 2.609, 9.53], [3.601, 10.185, 16.144], [3.693, 2.117, 17.647], [2.43, 2.481, 15.025], [5.304, 3.447, 11.408], [9.458, 0.108, 12.696], [5.592, 3.161, 16.263], [7.518, 5.861, 12.415], [6.582, 5.392, 14.314], [10.357, 9.477, 17.225], [4.528, 5.09, 14.449], [6.379, 1.827, 14.04], [9.296, 6.912, 11.73], [9.193, 4.24, 15.35], [7.484, 0.8, 19.214], [6.364, 9.356, 18.987], [1.317, 6.853, 14.737], [6.555, 9.388, 12.46], [1.152, 9.482, 19.055], [3.039, 4.871, 17.156], [7.904, 6.605, 15.295]]}, "structure_after_r2SCAN": {"cell_angstrom": [10.5, 10.5, 30.0], "elements": "Si O Si O O Si Si O Si O O O O Si O Si O O O O Si O Si O O Si Si Si O O O O Si O O Si O O O Si O O O Si O Si O O O O O O O Si Si O O O O O O O Si Si Si O Si O O Si O O Hf Hf Hf Hf Hf O O O Hf Hf O Hf Hf O O O O O O Hf O O O O O O Hf Hf O Hf O O O O O O Hf O O O Hf O Hf O Hf Hf O O O O O Hf O Hf O O O O O Hf Hf O Hf Hf O O O O O O O O Lu Ag Lu Ag O O O O O O O Lu Lu O Ag Lu Ag Lu O Ag Ag O O O", "tags": "111100101001000000000101111000010101001010100010101100110001111111110011222122222111221121121212111112121112121222121121221212121221122121112122111111111111111111111111", "positions_angstrom": [[7.956, 5.203, 8.711], [5.147, 0.176, 13.436], [7.621, 8.075, 15.729], [10.201, 8.052, 13.214], [0.617, 8.298, 5.74], [5.634, 7.336, 8.421], [3.879, 2.827, 11.115], [6.863, 6.361, 8.87], [5.364, 2.069, 17.528], [8.092, 10.269, 7.816], [0.619, 5.64, 5.876], [4.811, 7.922, 9.685], [3.835, 1.949, 5.25], [0.667, 4.243, 6.706], [4.625, 6.351, 7.595], [8.202, 0.136, 6.222], [4.425, 3.103, 7.491], [7.179, 9.641, 5.41], [0.771, 4.534, 8.304], [8.822, 2.155, 8.451], [4.677, 1.736, 8.33], [8.337, 4.527, 10.114], [8.435, 2.931, 7.084], [0.636, 5.629, 10.447], [2.703, 4.036, 11.108], [1.975, 5.499, 11.428], [3.718, 0.114, 12.695], [1.352, 7.004, 6.336], [7.817, 1.752, 6.099], [5.42, 7.312, 5.248], [9.778, 3.491, 6.384], [10.315, 7.732, 9.67], [3.579, 0.453, 5.893], [1.42, 6.134, 18.995], [2.006, 3.444, 6.273], [3.461, 8.224, 10.558], [9.753, 10.49, 5.742], [1.272, 7.04, 7.969], [2.955, 6.776, 11.157], [5.799, 8.831, 5.815], [3.896, 9.357, 11.619], [2.869, 7.014, 5.787], [3.4, 1.623, 12.082], [7.788, 0.97, 8.865], [6.238, 1.427, 8.654], [0.658, 9.84, 6.238], [9.284, 5.971, 8.2], [2.009, 0.063, 5.683], [7.704, 3.485, 13.919], [0.725, 9.852, 7.847], [8.066, 0.684, 10.44], [8.299, 8.684, 11.251], [3.978, 0.544, 7.471], [3.627, 3.347, 6.096], [9.699, 9.422, 13.91], [10.45, 10.178, 10.298], [5.976, 8.555, 7.408], [4.214, 4.76, 5.497], [7.401, 4.099, 7.607], [9.371, 4.432, 20.531], [9.565, 6.564, 18.684], [3.821, 2.039, 9.668], [0.305, 6.204, 17.666], [0.252, 6.16, 8.911], [9.075, 10.101, 11.19], [1.175, 5.572, 12.823], [0.694, 9.084, 9.313], [8.241, 9.13, 14.612], [4.566, 9.791, 5.332], [4.319, 6.324, 5.992], [2.248, 8.891, 9.717], [2.427, 10.284, 13.576], [6.798, 4.37, 23.291], [9.386, 2.617, 24.39], [4.135, 9.62, 24.382], [5.612, 6.049, 20.618], [9.388, 9.617, 24.387], [8.239, 0.871, 24.815], [5.389, 6.118, 22.807], [2.668, 6.119, 23.002], [1.552, 4.37, 23.294], [2.621, 7.979, 19.383], [3.455, 2.18, 20.202], [4.972, 9.243, 17.209], [9.385, 6.116, 24.389], [5.43, 4.373, 24.766], [6.649, 7.918, 21.169], [6.652, 6.387, 19.007], [0.179, 7.872, 24.756], [1.34, 7.858, 21.149], [0.75, 7.542, 16.852], [1.552, 7.871, 23.286], [0.144, 10.012, 15.1], [8.238, 4.37, 24.818], [8.321, 8.436, 17.14], [0.178, 4.366, 24.764], [9.278, 7.837, 20.836], [9.062, 9.729, 19.067], [10.348, 9.679, 20.705], [10.386, 2.772, 20.737], [6.206, 0.805, 21.018], [6.801, 7.865, 23.288], [0.135, 4.891, 16.804], [2.665, 2.622, 23.006], [1.274, 0.742, 21.048], [6.069, 0.624, 17.317], [1.215, 0.612, 17.258], [0.14, 2.612, 22.808], [5.216, 2.85, 20.705], [7.92, 6.116, 22.996], [4.298, 4.645, 20.129], [5.386, 2.628, 22.806], [6.802, 0.87, 23.288], [2.665, 9.621, 22.994], [5.221, 9.373, 20.731], [5.428, 0.872, 24.755], [3.78, 3.783, 15.834], [2.24, 0.934, 19.084], [8.239, 7.863, 24.815], [6.559, 4.355, 21.24], [7.914, 2.622, 23.001], [2.988, 7.874, 24.813], [4.129, 7.608, 20.656], [4.136, 2.622, 24.392], [3.691, 9.924, 19.477], [1.549, 0.87, 23.288], [9.162, 1.158, 20.62], [2.988, 0.868, 24.813], [1.36, 4.43, 21.152], [0.137, 9.621, 22.802], [5.429, 7.87, 24.759], [2.067, 0.515, 15.417], [7.97, 7.816, 19.209], [2.988, 4.373, 24.823], [4.137, 6.121, 24.392], [10.472, 6.081, 20.681], [5.388, 9.616, 22.799], [6.032, 8.349, 15.823], [3.799, 7.797, 17.85], [6.153, 2.538, 18.912], [0.144, 6.115, 22.809], [0.993, 2.582, 19.089], [0.179, 0.865, 24.762], [7.911, 9.617, 23.006], [2.534, 4.12, 19.117], [1.318, 3.867, 14.04], [7.319, 3.803, 11.793], [0.916, 2.681, 9.616], [3.61, 10.136, 16.175], [3.73, 2.065, 17.669], [2.431, 2.43, 15.069], [5.325, 3.434, 11.398], [9.424, 0.058, 12.72], [5.652, 3.105, 16.309], [7.523, 5.787, 12.474], [6.591, 5.285, 14.391], [10.35, 9.419, 17.286], [4.532, 4.962, 14.49], [6.407, 1.758, 14.034], [9.282, 6.851, 11.754], [9.27, 4.159, 15.367], [7.471, 0.726, 19.268], [6.353, 9.286, 19.041], [1.187, 6.749, 14.784], [6.548, 9.289, 12.534], [1.147, 9.428, 19.113], [3.064, 4.818, 17.218], [7.904, 6.556, 15.332]]}, "run_times": ["melt and quench of 2 cells with the learned potential PET-MAD, 64 runs (168 atoms): 2,308 to 5,326 s each on 4 vCPUs (AMD EPYC, Intel Xeon).", "r²SCAN relaxation, 125 runs (168 atoms): 147 to 1,434 s each on 16 vCPUs (AMD EPYC, Intel Xeon).", "HSE06 single point, 4 runs (168 atoms): 546 to 1,213 s each on 16 vCPUs (AMD EPYC, Intel Xeon)."]}